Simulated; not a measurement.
{"formula": "ScPdSn", "space_group": "P-62c", "property": "electric field gradients and quadrupole couplings", "method": {"name": "r²SCAN", "program": "our DFT code", "known_error": "In our tests on 74 crystals, 83 quadrupole couplings of various elements lay typically 10% from the measured ones, and within 25% four times in five, though small ones can be far off."}, "notes": ["The gradients are for atoms at rest. Vzz is the tensor's principal value of largest size. A coupling is the size of eQVzz/h, for the isotope's tabulated quadrupole moment Q (Stone, IAEA, INDC(NDS)-0833, 2021). A site's number counts its element's sites in the structure's order.", "Spin–orbit coupling is left out, which can move the gradients at and beside Sn. In our tests it moved some heavy elements' by next to nothing, and Bi's in Bi₂Se₃ by over half."], "caution": "Some of these results are doubtful; see the notes after them.", "structure": {"cell": {"a": 7.491, "c": 7.191}, "sites": [["Sc", "6h", 0.0143, 0.4002, 0.25], ["Pd", "2b", 0, 0, 0.25], ["Pd", "4f", "1/3", "2/3", 0.5318], ["Sn", "6g", 0.7249, 0, 0]], "relaxed_in": "r²SCAN", "starting_structure": "a calculated one from the Materials Project"}, "values": {"sites": {"Sc": {"Vzz_1e21_V_per_m2": -1.69, "asymmetry": 0.45, "Vzz_axis": "at right angles to c", "isotope": "45Sc", "quadrupole_coupling_size_MHz": 9.0, "highest_NQR_line_MHz": 1.89}, "Pd1": {"Vzz_1e21_V_per_m2": 7.24, "asymmetry": 0.0, "isotope": "105Pd", "quadrupole_coupling_size_MHz": 116, "highest_NQR_line_MHz": 34.7}, "Pd2": {"Vzz_1e21_V_per_m2": 2.83, "asymmetry": 0.0, "isotope": "105Pd", "quadrupole_coupling_size_MHz": 45.2, "highest_NQR_line_MHz": 13.6}, "Sn": {"Vzz_1e21_V_per_m2": -10.9, "asymmetry": 0.82}}}, "ground_state": {"method": "r²SCAN", "program": "our DFT code", "energy_above_hull_meV_per_atom": 0, "magnetic_order": "none"}, "notes_on_the_results": {"notes": ["The gradient at Pd1 and Pd2 is what is left of large parts that cancel. In our repeats of gradients over 0.3 × 10²¹ V/m² that passed our other checks, our DFT code's and VASP's sizes differed by over a quarter at 3 of 36 sites of Pd and 12 of 55 of Pt.", "At Pd1, Pd2 and Sn, a coarser mesh of k-points may change the gradient by up to a quarter, or by 0.04 × 10²¹ V/m² where it is small.", "Where the asymmetry is near 1, Vzz's sign and axis say little."]}, "run_times": {"this_property": ["Our DFT code, r²SCAN single point with electric field gradients, 2 runs (18 atoms): 13 s (7×7×7 k-mesh) and 29 s (9×9×9 k-mesh) on 16 vCPUs (AMD EPYC)."]}}